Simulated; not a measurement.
{"formula": "Na3RhH6", "space_group": "Pnma", "property": "Bader charges", "method": {"name": "r²SCAN, with Bader's analysis of the density", "program": "our DFT code", "known_error": "In our tests on over 100 crystals, our DFT code's and VASP's mean charges of an element differed by 0.01 e in the median, and by about 0.3 e at most, in perchlorates, where our DFT code's match a calculation with all the electrons."}, "notes": ["A Bader charge is not an oxidation state: in a salt it's usually smaller, and in an alloy it also counts how the atoms share the space.", "Our own script averages the atoms' charges, and gives any maximum of the density on a bond between two like atoms of a non-metal or metalloid to those atoms.", "The remaining notes are on the crystal's structure and ground state.", "The gap in r²SCAN is typically 20 to 30% too narrow, by our tests."], "structure": {"cell": {"a": 9.262, "b": 5.199, "c": 9.531}, "sites": [["Na", "4c", 0.0448, 0.25, 0.1272], ["Na", "4c", 0.2183, 0.25, 0.7505], ["Na", "4c", 0.397, 0.25, 0.0326], ["Rh", "4c", 0.2215, 0.25, 0.3996], ["H", "4c", 0.1263, 0.25, 0.545], ["H", "4c", 0.3118, 0.25, 0.25], ["H", "8d", 0.1093, 0.0308, 0.3372], ["H", "8d", 0.1694, 0.5225, 0.9635]], "relaxed_in": "r²SCAN", "starting_structure": "a calculated one from the Materials Project"}, "values": {"mean_charges_e": {"Na": 0.85, "Rh": 0.08, "H": -0.44}, "mean_basin_volumes_Å3": {"Na": 9.7, "Rh": 18.7, "H": 11.1}}, "ground_state": {"method": "r²SCAN", "program": "our DFT code", "energy_above_hull_meV_per_atom": 0, "magnetic_order": "none"}, "run_times": {"this_property": ["Our DFT code, r²SCAN single point with Bader charges (40 atoms, 90 k-points): 13 s on 16 vCPUs (AMD EPYC)."]}}